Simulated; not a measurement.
{"formula": "AgAl(SeO3)2", "space_group": "Pna2_1", "property": "electric field gradients and quadrupole couplings", "method": {"name": "r²SCAN", "program": "dft", "known_error": "In our tests on 74 crystals, 83 quadrupole couplings of various elements lay typically 10% from the measured ones, and within 25% four times in five, though small ones can be far off."}, "notes": ["The gradients are for atoms at rest. Vzz is the tensor's principal value of largest size. A coupling is the size of eQVzz/h, for the isotope's tabulated quadrupole moment Q (Stone, IAEA, INDC(NDS)-0833, 2021). A site's number counts its element's sites in the structure's order.", "The remaining notes are on the crystal's structure and ground state.", "r²SCAN puts Cu's and Ag's filled d levels too high, so such a compound's gap is typically 0.8 to 1.5 eV too narrow, and can close."], "values": {"sites": {"Ag": {"Vzz_1e21_V_per_m2": -6.52, "asymmetry": 0.75}, "Al": {"Vzz_1e21_V_per_m2": -0.77, "asymmetry": 0.28, "Vzz_axis": "towards a neighbouring O", "isotope": "27Al", "quadrupole_coupling_size_MHz": 2.74, "highest_NQR_line_MHz": 0.81}, "Se1": {"Vzz_1e21_V_per_m2": -31.9, "asymmetry": 0.09}, "Se2": {"Vzz_1e21_V_per_m2": -31.5, "asymmetry": 0.1}, "O1": {"Vzz_1e21_V_per_m2": 14.6, "asymmetry": 0.33, "isotope": "17O", "quadrupole_coupling_size_MHz": 9.04, "highest_NQR_line_MHz": 2.66}, "O2": {"Vzz_1e21_V_per_m2": 14.0, "asymmetry": 0.22, "isotope": "17O", "quadrupole_coupling_size_MHz": 8.69, "highest_NQR_line_MHz": 2.58}, "O3": {"Vzz_1e21_V_per_m2": 14.6, "asymmetry": 0.2, "isotope": "17O", "quadrupole_coupling_size_MHz": 9.03, "highest_NQR_line_MHz": 2.69}, "O4": {"Vzz_1e21_V_per_m2": 14.6, "asymmetry": 0.39, "isotope": "17O", "quadrupole_coupling_size_MHz": 9.03, "highest_NQR_line_MHz": 2.63}, "O5": {"Vzz_1e21_V_per_m2": 14.0, "asymmetry": 0.32, "isotope": "17O", "quadrupole_coupling_size_MHz": 8.67, "highest_NQR_line_MHz": 2.55}, "O6": {"Vzz_1e21_V_per_m2": 14.6, "asymmetry": 0.28, "isotope": "17O", "quadrupole_coupling_size_MHz": 9.05, "highest_NQR_line_MHz": 2.67}}}, "structure": {"cell": {"a": 13.687, "b": 5.151, "c": 7.535}, "sites": [["Ag", "4a", 0.12, 0.1153, 0], ["Al", "4a", 0.126, 0.7883, 0.4899], ["Se", "4a", 0.0332, 0.3024, 0.6807], ["Se", "4a", 0.2166, 0.2702, 0.3017], ["O", "4a", 0.0176, 0.58, 0.5612], ["O", "4a", 0.0405, 0.0804, 0.5113], ["O", "4a", 0.0838, 0.7555, 0.2461], ["O", "4a", 0.1666, 0.8236, 0.7337], ["O", "4a", 0.211, 0.4936, 0.4714], ["O", "4a", 0.2326, 0.9925, 0.4172]], "relaxed_in": "r²SCAN", "starting_structure": "a guess, made by putting other elements into another crystal's structure, and relaxing or resizing it with learned potentials"}, "ground_state": {"method": "r²SCAN", "program": "dft", "energy_above_hull_meV_per_atom": 0, "magnetic_order": "none"}, "notes_on_the_results": {"notes": ["By Löwdin's projections, Al's p orbital along the axis of Vzz holds 0.45 electrons, and the two across it 0.44 each on average. These counts move charge from anions to cations, so they compare only between sites with like neighbours, and to about 0.03 electron. In our tests an imbalance of under 0.2 electron followed the gradient poorly."]}, "run_times": {"this_property": ["r²SCAN single point with electric field gradients (40 atoms, 105 k-points): 25 s on 16 vCPUs (AMD EPYC).", "r²SCAN single point (40 atoms, 105 k-points): 45 s on 16 vCPUs (AMD EPYC).", "Together these used 19 vCPU-minutes."]}}